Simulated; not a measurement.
{"formula": "Y2RuRhZn", "space_group": "Imm2", "property": "electric field gradients and quadrupole couplings", "method": {"name": "r²SCAN", "program": "dft", "known_error": "In our tests on 74 crystals, 83 quadrupole couplings of various elements lay typically 10% from the measured ones, and within 25% four times in five, though small ones can be far off."}, "notes": ["The gradients are for atoms at rest. Vzz is the tensor's principal value of largest size. A coupling is the size of eQVzz/h, for the isotope's tabulated quadrupole moment Q (Stone, IAEA, INDC(NDS)-0833, 2021)."], "caution": "Some of these results are doubtful; see the notes after them.", "values": {"sites": {"Y": {"Vzz_1e21_V_per_m2": -6.23, "asymmetry": 0.68}, "Ru": {"Vzz_1e21_V_per_m2": -11.8, "asymmetry": 0.53, "isotope": "101Ru", "quadrupole_coupling_size_MHz": 132, "highest_NQR_line_MHz": 37.6}, "Rh": {"Vzz_1e21_V_per_m2": -12.8, "asymmetry": 0.71}, "Zn": {"Vzz_1e21_V_per_m2": 9.08, "asymmetry": 0.46, "Vzz_axis": "along b", "isotope": "67Zn", "quadrupole_coupling_size_MHz": 26.8, "highest_NQR_line_MHz": 7.74}}}, "structure": {"cell": {"a": 4.127, "b": 8.205, "c": 5.827}, "sites": [["Y", "4d", 0, 0.2927, 0], ["Ru", "2a", 0, 0, 0.275], ["Rh", "2a", 0, 0, 0.7301], ["Zn", "2b", 0, 0.5, 0.5085]], "relaxed_in": "r²SCAN", "starting_structure": "a calculated one from the Open Quantum Materials Database"}, "ground_state": {"method": "r²SCAN", "program": "dft", "energy_above_hull_meV_per_atom": 12, "magnetic_order": "none"}, "notes_on_the_results": {"notes": ["At Y, Ru and Rh, a coarser mesh of k-points may change the gradient by up to a quarter, or by 0.04 × 10²¹ V/m² where it is small."]}, "run_times": {"this_property": ["r²SCAN single point with electric field gradients (5 atoms, 4,000 k-points): 17 s on 16 vCPUs (AMD EPYC).", "r²SCAN single point with electric field gradients (5 atoms, 2,048 k-points): 55 s on 4 vCPUs (AMD EPYC).", "Together these used 8.2 vCPU-minutes."]}}